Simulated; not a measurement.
{"material": "amorphous In₇₄Ga₁₄Zn₁₂ oxide", "family": "amorphous oxide semiconductors", "design": {"base": "In", "second": "Zn", "second_percent": 12, "third": "Ga", "third_percent": 14, "fourth": null, "fourth_percent": 0}, "nominal_atomic_percent": {"Ga": 5.74, "In": 30.33, "O": 59.02, "Zn": 4.92}, "method": "One cell of this glass, which learned potentials quenched from the melt and DFT then relaxed. One cell's values scatter about the glass's. Springs kept the hot anions from pairing. So fast a quench leaves more disorder than a real glass has, and the composition may really crystallise or unmix. VASP then calculated the cells in r²SCAN+rVV10 at one k-point, without spin. A cell counts as relaxed if no force is over 0.15 eV/Å. A learned potential proposes how the ions follow a strain or a field, and directions in which it slides are pinned. That can leave one cell's modulus a fifth too high. The moduli are Voigt's averages, an upper bound. Neighbours are counted within 1.32 times the cation's usual distance to its three nearest anions, and their means are over the cations. The mean bond length averages each kind of bond's median. The formation energy is from the elements' crystals and molecules, whose runs had their own cutoff and k-meshes, with no correction. The electrons' responses are plain r²SCAN's. ε∞ is from our DFT code, by perturbation theory on a 3×3×3 mesh, with the cells as VASP had relaxed them. The ions' part of κ is VASP's, with Born charges from a finite field at one k-point. The spectrum is VASP's, of independent electrons on a 3×3×3 mesh, with the empty bands raised by HSE06's shift. Tauc's line is fitted where α is 30,000 to 200,000 per cm, and no gap is given where it ends well below the cells' lowest transitions. The index is at 633 nm, from our DFT code's ε∞, with that spectrum's dispersion.", "check_against_measurements": {"summary": "Against measurements on dense films and bulk glasses of oxides and oxynitrides, this method's mean error, and its root-mean-square error in a change, were: density 1% low and 5% (45 cases); Young's modulus 18% low and 21% (29 cases); index 1% high and 3% (34 cases); dielectric constant κ 3% low and 37% (76 cases); Tauc gap 13% low and 23% (31 cases, and 1 with no value). Over amorphous materials of all sorts, they were 1% high and 2% for 50 bond lengths, and 1% high and 13% for 53 coordination numbers. No formation energy or thermal conductivity was compared. Those cases had ε∞ from VASP's finite field at one k-point, so the index and κ with our DFT code's ε∞ haven't been compared with measurements.", "properties": {"density": {"bar": "met", "least_change_taken_as_resolved": "12%"}, "Young's modulus": {"bar": "missed, with an error in a change of 21% (23% among films), against a bar of 11% and 64% for predicting no change", "least_change_taken_as_resolved": "26%"}, "refractive index": {"bar": "missed, with an error in a change of 4.1% among films, against a bar of 3.5% and 19% for predicting no change", "least_change_taken_as_resolved": "7%"}, "dielectric constant κ": {"bar": "missed, with an error in a change of 37% (45% among films), against a bar of 15% and 90% for predicting no change", "least_change_taken_as_resolved": "57%"}, "mean bond length": {"bar": "missed, with an error in a change of 2.7% among films, against a bar of 2% and 22% for predicting no change", "least_change_taken_as_resolved": "4%"}, "mean coordination number": {"bar": "missed, with an error in a change of 13% (15% among films), against a bar of 10% and 69% for predicting no change", "least_change_taken_as_resolved": "17%"}}}, "atoms_in_the_cell": {"Ga": 5, "In": 31, "O": 59, "Zn": 5}, "density_g_per_cm3": 6.433, "youngs_modulus_gpa": 98.851, "mean_coordination": 5.122, "mean_bond_length_angstrom": 2.1, "formation_energy_ev_per_atom": -1.762, "static_dielectric_constant": 15.639, "refractive_index": 2.153, "bulk_modulus_gpa": 92.832, "shear_modulus_gpa": 37.372, "electronic_dielectric_constant": 4.349, "hse06_gap_between_levels_at_gamma_ev": 1.893, "failures": [], "structure_from_the_learned_potential": {"cubic_cell_side_angstrom": 11.033, "positions_angstrom": {"Ga": [[1.1, 0.696, 0.179], [10.125, 5.195, 5.462], [6.089, 3.936, 0.138], [5.279, 0.968, 10.637], [4.647, 5.779, 5.752]], "In": [[8.321, 8.219, 6.938], [1.766, 4.06, 6.197], [9.718, 7.707, 1.753], [5.927, 6.89, 8.718], [3.54, 0.391, 2.058], [9.717, 2.226, 5.766], [8.579, 1.66, 10.702], [0.369, 1.877, 8.641], [10.956, 4.288, 10.931], [5.33, 0.958, 5.036], [5.45, 3.482, 8.175], [9.461, 9.688, 10.146], [7.444, 1.713, 2.766], [0.734, 2.409, 2.998], [4.286, 3.613, 3.352], [3.049, 3.552, 0.288], [7.033, 7.246, 3.713], [2.552, 6.493, 9.574], [1.611, 8.941, 1.377], [8.617, 4.596, 8.517], [8.95, 4.464, 2.31], [4.09, 9.235, 10.248], [3.023, 8.543, 4.406], [3.245, 0.731, 7.464], [4.489, 6.803, 1.515], [8.185, 10.351, 4.559], [0.12, 10.086, 7.126], [1.368, 5.782, 2.788], [6.606, 0.101, 8.024], [6.939, 9.673, 1.618], [10.923, 6.843, 8.136]], "O": [[3.022, 9.589, 2.736], [9.709, 3.041, 9.631], [7.952, 0.012, 9.524], [9.843, 8.805, 8.291], [3.982, 7.83, 8.661], [2.505, 10.501, 0.114], [9.751, 9.505, 5.646], [7.015, 8.543, 5.329], [0.501, 7.864, 3.029], [2.978, 7.718, 0.33], [8.47, 8.838, 3.054], [5.59, 7.387, 10.757], [3.608, 4.381, 5.185], [7.347, 3.512, 7.207], [7.784, 6.459, 7.872], [1.391, 2.43, 10.534], [7.501, 3.255, 1.301], [10.611, 5.696, 1.622], [4.99, 5.405, 7.514], [2.107, 2.598, 7.628], [10.548, 0.488, 10.327], [6.138, 5.632, 4.68], [6.412, 10.986, 3.391], [7.977, 6.278, 2.052], [10.175, 4.031, 6.9], [3.767, 1.596, 3.741], [7.104, 0.334, 6.077], [8.87, 4.34, 4.414], [1.369, 8.083, 8.81], [1.826, 5.183, 10.949], [9.986, 6.89, 6.154], [5.012, 1.774, 7.095], [10.123, 0.932, 7.292], [4.28, 1.938, 0.827], [10.316, 3.023, 1.591], [10.091, 5.71, 9.604], [8.064, 0.431, 1.24], [4.087, 10.406, 5.904], [6.494, 8.957, 7.947], [9.039, 1.267, 4.074], [10.854, 8.858, 0.462], [4.084, 7.538, 5.868], [1.343, 0.749, 2.004], [5.682, 8.163, 2.489], [4.897, 4.672, 1.543], [4.547, 4.138, 9.966], [8.196, 8.466, 0.28], [3.166, 6.717, 3.169], [4.668, 0.028, 9.115], [2.265, 3.811, 2.374], [7.175, 5.078, 10.17], [6.449, 2.277, 10.038], [1.468, 8.786, 5.847], [5.226, 10.447, 0.633], [6.194, 2.812, 4.126], [0.644, 2.535, 5.001], [0.748, 5.319, 4.717], [1.773, 5.791, 7.552], [1.544, 11.015, 8.271]], "Zn": [[2.535, 7.78, 7.204], [7.404, 6.714, 0.15], [10.91, 8.146, 4.829], [7.093, 4.065, 5.369], [5.376, 9.012, 6.338]]}}, "structure_relaxed_by_dft": {"cubic_cell_side_angstrom": 11.016, "positions_angstrom": {"Ga": [[1.105, 0.692, 0.168], [10.109, 5.194, 5.452], [6.075, 3.928, 0.137], [5.277, 0.964, 10.618], [4.628, 5.769, 5.744]], "In": [[8.311, 8.212, 6.926], [1.754, 4.05, 6.189], [9.702, 7.693, 1.746], [5.923, 6.877, 8.706], [3.544, 0.388, 2.06], [9.685, 2.221, 5.761], [8.578, 1.659, 10.69], [0.373, 1.879, 8.627], [10.941, 4.286, 10.915], [5.32, 0.958, 5.025], [5.438, 3.469, 8.16], [9.445, 9.672, 10.131], [7.431, 1.71, 2.757], [0.728, 2.394, 3.001], [4.28, 3.609, 3.348], [3.045, 3.553, 0.297], [7.032, 7.226, 3.719], [2.555, 6.479, 9.556], [1.605, 8.931, 1.369], [8.609, 4.589, 8.503], [8.937, 4.451, 2.305], [4.084, 9.218, 10.222], [3.02, 8.541, 4.403], [3.237, 0.724, 7.449], [4.481, 6.8, 1.52], [8.171, 10.33, 4.551], [0.127, 10.067, 7.121], [1.376, 5.773, 2.773], [6.595, 0.095, 8.012], [6.925, 9.653, 1.616], [10.905, 6.838, 8.122]], "O": [[3.016, 9.574, 2.73], [9.695, 3.044, 9.613], [7.939, 0.013, 9.512], [9.826, 8.79, 8.278], [3.983, 7.816, 8.638], [2.513, 10.48, 0.102], [9.738, 9.502, 5.638], [7.001, 8.533, 5.323], [0.502, 7.852, 3.017], [2.97, 7.702, 0.333], [8.465, 8.818, 3.051], [5.579, 7.38, 10.744], [3.59, 4.368, 5.175], [7.34, 3.49, 7.2], [7.774, 6.441, 7.845], [1.399, 2.435, 10.515], [7.488, 3.249, 1.295], [10.592, 5.687, 1.621], [4.989, 5.394, 7.505], [2.112, 2.589, 7.614], [10.525, 0.492, 10.31], [6.121, 5.616, 4.668], [6.391, 10.968, 3.382], [7.962, 6.262, 2.057], [10.166, 4.028, 6.899], [3.75, 1.597, 3.739], [7.1, 0.337, 6.067], [8.85, 4.331, 4.407], [1.368, 8.079, 8.807], [1.822, 5.186, 10.945], [9.962, 6.894, 6.133], [4.996, 1.772, 7.068], [10.118, 0.93, 7.276], [4.282, 1.94, 0.831], [10.296, 3.008, 1.58], [10.076, 5.707, 9.595], [8.051, 0.422, 1.236], [4.072, 10.385, 5.886], [6.489, 8.938, 7.943], [9.029, 1.265, 4.058], [10.835, 8.842, 0.454], [4.076, 7.532, 5.857], [1.346, 0.743, 2.002], [5.672, 8.153, 2.507], [4.886, 4.665, 1.541], [4.527, 4.13, 9.944], [8.179, 8.452, 0.279], [3.169, 6.705, 3.179], [4.656, 0.03, 9.092], [2.257, 3.801, 2.372], [7.164, 5.076, 10.145], [6.446, 2.274, 10.012], [1.458, 8.78, 5.837], [5.219, 10.424, 0.633], [6.183, 2.804, 4.114], [0.635, 2.524, 5.007], [0.75, 5.308, 4.699], [1.767, 5.778, 7.539], [1.542, 10.998, 8.273]], "Zn": [[2.529, 7.784, 7.192], [7.39, 6.699, 0.161], [10.885, 8.148, 4.804], [7.077, 4.051, 5.366], [5.361, 8.992, 6.338]]}}, "run_times": ["r²SCAN response to a field in our DFT code, 4 runs (100 atoms): 28 to 32 s each on one H100."]}